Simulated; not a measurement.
{"formula": "Mn2FeNbO6", "space_group": "R3", "property": "electronic permittivity and Born charges", "method": {"name": "HSE06 perturbation theory, with the ions held, on the structure from r²SCAN+U (U = 1.7 eV on Mn and 2.5 eV on Fe), in its magnetic order", "program": "dft", "known_error": "In our tests of HSE06 on 15 magnetic insulators, beside four in which it gave no value or didn't finish, the electronic permittivity was typically 6% from the measured one, and no crystal's mean error was much over 10%, except in two compounds of Eu, whose values were 20 and 51% too high."}, "notes": ["The indices and the reflectance, at normal incidence, hold well below the gap and above the vibrations, and the polarisability is by Clausius and Mossotti's relation. A single permittivity is a mean over directions, and the single index and the reflectance follow from the mean electronic permittivity. The principal indices are listed lowest first, and the birefringence is their spread.", "Tensors have x along a and y in the plane of a and b, and a Born tensor is that of the atom at its site's listed position, with a row for each direction of the field. An element's sites are numbered in the structure's order.", "The structure's stability wasn't tested in HSE06.", "The remaining notes are on the crystal's structure and ground state.", "A non-collinear magnetic order, of which none was calculated, may be lower.", "In our tests on oxides, the gap in r²SCAN with a U missed measured ones by 0.5 eV on average, and was about as often too wide as too narrow.", "r²SCAN+U can choose the wrong magnetic order, or give one to a crystal that really has none."], "values": {"electronic_permittivity": 5.31, "refractive_index": 2.3, "principal_refractive_indices": [2.2, 2.354, 2.354], "birefringence": 0.155, "reflectance_below_the_gap": 0.156, "electronic_polarisability_Å3_per_formula_unit": 15.7, "electronic_permittivity_tensor": [[5.54, 0, 0], [0, 5.54, 0], [0, 0, 4.84]], "born_charges_e": [{"site": "Mn1", "mean": 2.47, "tensor": [[2.43, 0.23, 0], [-0.23, 2.43, 0], [0, 0, 2.53]]}, {"site": "Mn2", "mean": 2.35, "tensor": [[2.55, 0.03, 0], [-0.03, 2.55, 0], [0, 0, 1.96]]}, {"site": "Fe", "mean": 4.27, "tensor": [[4.45, -0.57, 0], [0.57, 4.45, 0], [0, 0, 3.92]]}, {"site": "Nb", "mean": 6.8, "tensor": [[7.05, 0.63, 0], [-0.63, 7.05, 0], [0, 0, 6.31]]}, {"site": "O1", "mean": -2.65, "tensor": [[-2.01, 0.53, 0.49], [0.5, -3.54, -1.08], [0.51, -1.14, -2.4]]}, {"site": "O2", "mean": -2.64, "tensor": [[-3.11, 0.38, -0.95], [0.62, -2.31, 0.76], [-0.8, 0.46, -2.51]]}]}, "structure": {"cell": {"a": 5.263, "c": 13.979}, "sites": [["Mn", "3a", 0, 0, 0], ["Mn", "3a", 0, 0, 0.4939], ["Fe", "3a", 0, 0, 0.719], ["Nb", "3a", 0, 0, 0.2156], ["O", "9b", 0.0491, 0.3416, 0.2804], ["O", "9b", 0.0529, 0.7011, 0.7816]], "relaxed_in": "r²SCAN+U (U = 1.7 eV on Mn and 2.5 eV on Fe)", "starting_structure": "a calculated one from the Materials Project"}, "ground_state": {"method": "r²SCAN+U", "program": "dft", "energy_above_hull_meV_per_atom": 36, "magnetic_order": "antiferromagnetic"}, "run_times": {"this_property": ["HSE06 single point (20 atoms, 25 k-points, spin-polarised): 24 s on 16 vCPUs (Intel Xeon).", "HSE06 DFPT permittivity and Born charges with their ground state (20 atoms, 25 k-points, further k-points of its own for the field's response, spin-polarised): 1.7 min on 32 vCPUs (Intel Xeon).", "Together these used 61 vCPU-minutes."]}}